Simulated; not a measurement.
{"formula": "NiGaSb", "space_group": "F-43m", "property": "Bader charges", "method": {"name": "r²SCAN, with Bader's analysis of the density", "program": "our DFT code", "known_error": "In our tests on over 100 crystals, our DFT code's and VASP's mean charges of an element differed by 0.01 e in the median, and by about 0.3 e at most, in perchlorates, where our DFT code's match a calculation with all the electrons."}, "notes": ["A Bader charge is not an oxidation state: in a salt it's usually smaller, and in an alloy it also counts how the atoms share the space.", "Our own script averages the atoms' charges, and gives any maximum of the density on a bond between two like atoms of a non-metal or metalloid to those atoms.", "Electrons between the atoms, as in an electride, count as an atom's unless the density has a maximum there.", "The values leave out spin–orbit coupling."], "values": {"mean_charges_e": {"Ni": -0.42, "Ga": 0.39, "Sb": 0.03}, "mean_basin_volumes_Å3": {"Ni": 13.9, "Ga": 15.5, "Sb": 23.5}}, "structure": {"cell": {"a": 5.96}, "sites": [["Ni", "4a", 0, 0, 0], ["Ga", "4c", 0.25, 0.25, 0.25], ["Sb", "4d", 0.75, 0.75, 0.75]], "relaxed_in": "r²SCAN", "starting_structure": "a calculated one from the Open Quantum Materials Database"}, "ground_state": {"method": "r²SCAN", "program": "our DFT code", "energy_above_hull_meV_per_atom": 80, "magnetic_order": "none"}, "run_times": {"this_property": ["Our DFT code, r²SCAN single point with Bader charges (3 atoms, 16×16×16 k-mesh): 12 s on 4 vCPUs (AMD EPYC)."]}}